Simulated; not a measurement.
{"formula": "NaAl(CO3)(OH)2", "space_group": "Imma", "property": "dielectric response", "method": {"name": "r²SCAN perturbation theory, at 0 K", "program": "dft"}, "notes": ["Harmonic stretches of bonds to H lie several per cent above the real ones.", "Any group that turns in the real crystal, and would add to the static permittivity, is held here in one orientation.", "The indices and the reflectance, at normal incidence, hold well below the gap and above the vibrations, and the polarisability is by Clausius and Mossotti's relation. A single permittivity is a mean over directions, and the single index and the reflectance follow from the mean electronic permittivity. The principal indices are listed lowest first, and the birefringence is their spread.", "Tensors have x along a and y in the plane of a and b, and a Born tensor is that of the atom at its site's listed position, with a row for each direction of the field. An element's sites are numbered in the structure's order.", "The listed frequencies are harmonic, at Γ and transverse, with each degenerate set given once. Stability away from Γ wasn't calculated.", "The remaining notes are on the crystal's structure and ground state.", "The gap in r²SCAN is typically 20 to 30% too narrow, by our tests."], "values": {"static_permittivity": 5.55, "electronic_permittivity": 2.35, "ionic_permittivity": 3.2, "refractive_index": 1.53, "principal_refractive_indices": [1.466, 1.541, 1.591], "birefringence": 0.124, "reflectance_below_the_gap": 0.044, "electronic_polarisability_Å3_per_formula_unit": 7.22, "static_permittivity_tensor": [[5.93, 0, 0], [0, 5.38, 0], [0, 0, 5.34]], "electronic_permittivity_tensor": [[2.37, 0, 0], [0, 2.15, 0], [0, 0, 2.53]], "born_charges_e": [{"site": "Na", "mean": 1.1, "tensor": [[1.24, 0, 0], [0, 1.03, 0.13], [0, 0.1, 1.04]]}, {"site": "Al", "mean": 2.84, "tensor": [[3.12, 0, -0.59], [0, 2.44, 0], [-0.42, 0, 2.96]]}, {"site": "H", "mean": 0.65, "tensor": [[0.31, 0, 0], [0, 0.89, -0.4], [0, -0.5, 0.76]]}, {"site": "C", "mean": 2.09, "tensor": [[2.65, 0, 0], [0, 0.3, 0], [0, 0, 3.33]]}, {"site": "O1", "mean": -1.51, "tensor": [[-0.82, 0, 0], [0, -1.09, 0], [0, 0, -2.61]]}, {"site": "O2", "mean": -1.48, "tensor": [[-1.53, 0, 0], [0, -1.55, 0.09], [0, 0.19, -1.37]]}, {"site": "O3", "mean": -1.44, "tensor": [[-1.88, 0, 0.59], [0, -0.68, 0], [0.72, 0, -1.76]]}], "infrared_active_frequencies_cm-1": [98, 145, 171, 193, 205, 237, 247, 277, 306, 348, 361, 401, 479, 505, 554, 685, 688, 729, 752, 836, 901, 970, 978, 1102, 1404, 1550, 3384, 3428], "permittivity_that_each_adds": [0.45, 0.38, 0.06, 0.03, 0.25, 0.02, 0.22, 0.13, 0.35, 0.02, 0.06, 0.07, 0.31, 0.05, 0.27, 0.11, 0.0, 0.0, 0.0, 0.01, 0.01, 0.09, 0.04, 0.01, 0.09, 0.1, 0.03, 0.02], "other_optical_frequencies_cm-1": [136, 146, 153, 192, 206, 223, 267, 291, 328, 366, 391, 391, 452, 519, 555, 596, 728, 745, 832, 916, 955, 985, 1054, 1085, 1101, 1374, 1528, 3372, 3431], "highest_polar_longitudinal_frequency_cm-1": 3470}, "measured": ["The measured highest infrared-active phonon that isn't an LO mode is 3280 cm⁻¹, an O–H stretch, by infrared absorption, on a powder (Estep and Karr, The American Mineralogist, 1968).", "A measured frequency includes anharmonicity, which a harmonic one leaves out, and a mode that the measurement doesn't see can lie higher.", "Measured: refractive index 1.53 (dawsonite)."], "structure": {"cell": {"a": 5.578, "b": 6.729, "c": 10.381}, "sites": [["Na", "4a", 0, 0, 0], ["Al", "4c", 0.25, 0.25, 0.25], ["H", "8h", 0, 0.0503, 0.72], ["C", "4e", 0, 0.25, 0.4982], ["O", "4e", 0, 0.25, 0.6192], ["O", "8h", 0, 0.0676, 0.2246], ["O", "8i", 0.2018, 0.25, 0.4351]], "relaxed_in": "r²SCAN", "starting_structure": "a measured one from the Crystallography Open Database"}, "ground_state": {"method": "r²SCAN", "program": "dft", "energy_above_hull_meV_per_atom": 0, "magnetic_order": "none"}, "notes_on_the_results": {"notes": ["Of the 3.20 that the ions add to the mean permittivity, 0.45 comes from the vibration at 98 cm⁻¹ (kinetic energy 86% Na), 0.38 from that at 145 cm⁻¹ (52% Na and 37% O) and 0.35 from that at 306 cm⁻¹ (46% O and 45% Al). The polar vibrations' mean frequency, weighted by what each adds and taken over inverse squares, is 191 cm⁻¹.", "The lowest optical vibration's kinetic energy is 86% Na, and the highest one's 93% H.", "The structure's symmetry forbids piezoelectricity."], "on_the_method": {"known_error": "In our tests against measurements, in r²SCAN, electronic permittivities of main-group and closed-shell compounds were typically 4% too high (65 crystals), and static ones under 20 were 4% off (85, mostly measured at room temperature), but no tested crystal was molecular or hydrogen-bonded."}}, "run_times": {"this_property": ["r²SCAN DFPT Γ-point phonons, permittivity and Born charges with their ground state (20 atoms, 48 k-points, further k-points of its own for the field's response): 23 s on 16 vCPUs (Intel Xeon)."]}}